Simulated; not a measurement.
{"material": "amorphous Si₂₂As₈Te₇₀", "family": "selector and phase-change alloys", "design": {"base": "Te", "second": "Si", "second_percent": 22, "third": "As", "third_percent": 8, "fourth": null, "fourth_percent": 0}, "nominal_atomic_percent": {"As": 8.0, "Si": 22.0, "Te": 70.0}, "method": "One cell of this glass, which learned potentials quenched from the melt and DFT then relaxed. One cell's values scatter about the glass's. The melts were cooled under a load, which was chosen to bring six trial glasses near their measured densities. So fast a quench leaves more disorder than a real glass has, and the composition may really crystallise or unmix. VASP then calculated the cells in r²SCAN+rVV10 at one k-point, without spin. A cell counts as relaxed if no force is over 0.15 eV/Å. A learned potential proposes how the ions follow a strain or a field, and directions in which it slides are pinned. That can leave one cell's modulus a fifth too high. The moduli are Voigt's averages, an upper bound. Neighbours are counted within 0.4 Å of the sum of their covalent radii but not across four-membered rings, and their means are over the atoms. The mean bond length averages each kind of bond's median. The formation energy is from the elements' crystals and molecules, whose runs had their own cutoff and k-meshes, with no correction. The electrons' responses are plain r²SCAN's. The spectrum is of independent electrons on a finer mesh, with the empty bands raised by HSE06's shift. Tauc's line is fitted where α is 100,000 to 400,000 per cm. The index is at 1550 nm, from that spectrum alone. The index leaves out the defects' absorption, below the Tauc gap or under 0.25 eV in r²SCAN. A nearly gapless cell's index can be a fifth from the others'.", "check_against_measurements": {"summary": "Against measurements on chalcogenide films and glasses, this method's mean error, and its root-mean-square error in a change, were: density 3% low and 4% (32 cases, and 1 with no value); Young's modulus 14% low and 20% (32 cases); index 7% high and 11% (18 cases); dielectric constant κ 4% high and 24% (8 cases, and 2 with no value); Tauc gap 22% low and 29% (27 cases). Over amorphous materials of all sorts, they were 1% high and 2% for 50 bond lengths, and 1% high and 13% for 53 coordination numbers. Between like materials the Tauc gap did no better than predicting no change. There were too few cases to judge dielectric constant κ. No formation energy or thermal conductivity was compared.", "properties": {"density": {"bar": "met", "least_change_taken_as_resolved": "10%"}, "Young's modulus": {"bar": "missed, with an error in a change of 20%, against a bar of 13% and 44% for predicting no change", "least_change_taken_as_resolved": "22%"}, "refractive index": {"bar": "missed, with an error in a change of 11%, against a bar of 3.5% and 22% for predicting no change", "least_change_taken_as_resolved": "13%"}, "mean bond length": {"bar": "missed, with an error in a change of 2.7% among films, against a bar of 2% and 22% for predicting no change", "least_change_taken_as_resolved": "4%"}, "mean coordination number": {"bar": "missed, with an error in a change of 13% (15% among films), against a bar of 10% and 69% for predicting no change", "least_change_taken_as_resolved": "17%"}}, "failed": {"Tauc gap, between like materials": "an error in a change of 29%, against a bar of 9% and 24% for predicting no change"}}, "atoms_in_the_cell": {"As": 8, "Si": 22, "Te": 70}, "density_g_per_cm3": 4.857, "youngs_modulus_gpa": 20.287, "mean_coordination": 2.52, "mean_bond_length_angstrom": 2.593, "formation_energy_ev_per_atom": 0.05, "static_dielectric_constant": 18.973, "refractive_index": 3.891, "tauc_gap_ev": 0.676, "bulk_modulus_gpa": 16.002, "shear_modulus_gpa": 7.871, "electronic_dielectric_constant": 14.026, "hse06_gap_between_levels_at_gamma_ev": 0.632, "failures": [], "structure_from_the_learned_potential": {"cubic_cell_side_angstrom": 15.041, "positions_angstrom": {"As": [[2.516, 11.619, 13.141], [7.873, 10.38, 3.63], [5.971, 6.082, 6.823], [10.199, 1.061, 6.834], [2.167, 3.536, 0.372], [11.385, 13.891, 6.833], [13.646, 2.382, 0.812], [14.972, 4.474, 0.966]], "Si": [[0.934, 7.834, 4.028], [1.002, 11.381, 9.777], [13.44, 1.985, 13.465], [5.967, 4.339, 8.454], [14.692, 7.107, 5.828], [11.174, 4.692, 14.031], [1.59, 3.616, 8.66], [11.592, 3.61, 1.022], [5.918, 0.195, 13.604], [0.885, 15.039, 7.046], [8.149, 7.003, 9.924], [6.349, 7.659, 8.566], [10.695, 12.463, 11.877], [3.141, 5.748, 0.105], [9.565, 12.941, 5.64], [9.929, 9.541, 10.711], [0.271, 12.72, 7.048], [12.856, 14.209, 4.997], [8.095, 2.956, 14.652], [14.747, 5.303, 13.805], [12.456, 8.695, 3.092], [3.835, 7.148, 1.882]], "Te": [[4.78, 8.703, 13.823], [0.892, 7.523, 7.971], [11.858, 14.789, 2.798], [1.992, 3.792, 6.226], [3.781, 4.298, 9.87], [5.913, 2.939, 4.653], [14.296, 1.159, 5.521], [11.683, 2.613, 8.339], [8.463, 3.911, 4.118], [2.515, 2.92, 2.903], [12.039, 10.309, 11.898], [4.786, 1.109, 10.097], [6.142, 13.696, 10.156], [5.855, 3.132, 0.749], [5.535, 12.083, 0.761], [5.251, 5.909, 13.743], [4.287, 7.74, 10.007], [14.537, 7.879, 1.957], [5.951, 0.256, 1.067], [3.796, 1.229, 12.693], [9.527, 10.405, 5.736], [0.073, 12.368, 1.059], [2.381, 13.513, 15.019], [2.847, 6.18, 3.962], [4.873, 10.523, 10.019], [0.789, 1.236, 9.303], [8.893, 0.255, 8.965], [6.3, 6.75, 2.348], [7.698, 4.541, 10.314], [6.13, 8.592, 4.437], [11.281, 2.791, 12.411], [1.532, 6.996, 13.646], [1.326, 0.429, 2.424], [10.442, 7.506, 2.114], [7.073, 9.831, 0.279], [10.08, 10.666, 0.354], [3.126, 13.919, 3.836], [8.751, 5.341, 14.091], [11.709, 14.606, 11.024], [13.761, 14.594, 12.986], [2.275, 11.281, 7.564], [0.207, 3.337, 12.283], [7.443, 13.631, 6.816], [12.506, 8.352, 5.63], [2.206, 9.981, 4.23], [10.394, 7.75, 8.983], [0.939, 9.291, 11.114], [0.108, 10.738, 13.624], [13.765, 12.086, 8.906], [3.3, 0.191, 6.246], [9.824, 13.113, 14.186], [14.326, 4.6, 5.566], [12.645, 6.653, 13.445], [11.604, 4.862, 6.843], [8.012, 1.304, 12.714], [6.696, 10.081, 7.915], [8.572, 5.805, 6.237], [12.073, 11.126, 2.472], [9.666, 1.996, 1.354], [11.57, 5.124, 3.065], [14.404, 12.233, 4.727], [9.134, 11.827, 9.983], [6.495, 2.175, 7.271], [9.172, 13.86, 3.32], [8.141, 8.374, 12.048], [5.885, 12.812, 12.892], [3.054, 9.513, 1.571], [6.401, 12.506, 4.254], [15.004, 5.396, 9.528], [2.11, 13.216, 11.095]]}}, "structure_relaxed_by_dft": {"cubic_cell_side_angstrom": 15.139, "positions_angstrom": {"As": [[1.986, 11.095, 13.127], [7.881, 10.483, 3.603], [6.116, 5.94, 6.892], [10.238, 0.924, 6.918], [2.06, 3.667, 0.376], [11.507, 13.927, 6.812], [13.683, 2.463, 0.728], [14.963, 4.587, 0.999]], "Si": [[0.931, 7.945, 4.034], [1.212, 11.688, 9.796], [13.461, 2.108, 13.476], [6.006, 4.215, 8.548], [14.725, 7.272, 5.825], [11.161, 4.766, 14.12], [1.511, 3.667, 8.751], [11.618, 3.64, 0.976], [5.917, 0.229, 13.802], [0.857, 0.185, 6.971], [8.16, 6.918, 10.027], [6.424, 7.578, 8.613], [10.842, 12.468, 11.761], [3.088, 5.852, 0.093], [9.671, 13.028, 5.57], [10.026, 9.515, 10.685], [0.402, 12.99, 7.041], [12.94, 14.307, 4.954], [8.125, 2.987, 14.787], [14.749, 5.451, 13.946], [12.48, 8.753, 3.1], [3.926, 7.139, 1.898]], "Te": [[4.828, 8.644, 13.85], [0.823, 7.576, 8.003], [11.947, 14.829, 2.734], [1.759, 3.914, 6.279], [3.74, 4.36, 9.851], [5.978, 2.833, 4.822], [14.412, 1.213, 5.282], [11.865, 2.426, 8.339], [8.521, 3.698, 4.233], [2.555, 3.133, 2.891], [12.203, 10.305, 11.731], [4.825, 1.064, 10.242], [6.43, 13.914, 10.55], [5.886, 3.24, 0.815], [5.795, 12.017, 0.998], [5.128, 5.872, 13.71], [4.251, 7.798, 9.887], [14.615, 8.006, 1.986], [5.864, 0.447, 1.187], [3.883, 1.39, 12.847], [9.579, 10.477, 5.618], [0.542, 12.178, 1.378], [2.673, 13.67, 0.442], [2.854, 6.243, 3.985], [4.895, 10.557, 9.939], [0.666, 1.288, 9.287], [9.058, 0.156, 9.163], [6.353, 6.661, 2.465], [7.628, 4.49, 10.51], [6.325, 8.555, 4.527], [11.299, 2.927, 12.429], [1.41, 7.206, 13.875], [1.464, 0.525, 2.16], [10.473, 7.488, 2.2], [7.167, 9.813, 0.151], [10.283, 10.503, 0.169], [3.133, 14.184, 3.919], [8.74, 5.393, 14.239], [11.646, 14.77, 11.044], [13.778, 14.821, 13.039], [2.553, 11.771, 7.655], [0.164, 3.522, 12.384], [7.548, 13.651, 6.782], [12.506, 8.446, 5.647], [2.321, 10.007, 4.225], [10.41, 7.642, 9.032], [1.23, 9.527, 11.116], [14.699, 11.162, 14.142], [14.063, 12.353, 8.975], [3.284, 0.498, 6.231], [9.996, 12.971, 14.118], [14.41, 4.787, 5.361], [12.618, 6.779, 13.643], [11.632, 4.726, 7.006], [8.035, 1.274, 12.896], [6.783, 9.975, 7.892], [8.707, 5.727, 6.239], [12.095, 11.144, 2.326], [9.731, 1.987, 1.342], [11.602, 5.112, 3.065], [14.487, 12.311, 4.84], [9.24, 11.791, 9.898], [6.529, 2.004, 7.466], [9.246, 13.916, 3.218], [8.225, 8.398, 12.083], [5.854, 12.915, 13.212], [3.132, 9.493, 1.574], [6.461, 12.677, 4.257], [15.075, 5.49, 9.646], [2.24, 13.175, 11.533]]}}, "run_times": ["melt and quench on a learned NEP in LAMMPS, and an anneal on PET-MAD-S 1.6, 6 runs (100 atoms): 736 to 1,353 s each on 4 vCPUs (AMD EPYC).", "r²SCAN+rVV10 relaxation in VASP, 6 runs (100 atoms): 618 to 2,383 s each on 16 vCPUs (AMD EPYC, Intel Xeon).", "r²SCAN response to a field in VASP, with no result, 2 runs: 90 to 13,207 s each on 16 vCPUs (AMD EPYC, Intel Xeon).", "r²SCAN+rVV10 elastic constants in VASP, 6 runs (100 atoms): 852 to 1,643 s each on 16 vCPUs (AMD EPYC, Intel Xeon).", "HSE06 levels in VASP, 4 runs (100 atoms): 161 to 282 s each on 16 vCPUs (AMD EPYC, Intel Xeon).", "r²SCAN optical spectrum in VASP, 4 runs (100 atoms): 482 to 1,272 s each on 16 vCPUs (AMD EPYC, Intel Xeon).", "r²SCAN response to a field in VASP, 2 runs (100 atoms): 1,967 to 2,248 s each on 16 vCPUs (Intel Xeon).", "r²SCAN+rVV10 force constants in VASP, 2 runs (100 atoms): 687 to 1,129 s each on 16 vCPUs (AMD EPYC)."]}